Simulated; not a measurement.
{"formula": "Zr6GaSn2", "space_group": "P-62m", "property": "optical response and colour of a metal", "method": {"name": "r²SCAN", "program": "dft", "known_error": "In our tests on 21 metals, its reflectance near 633 nm missed the measured one by 4 percentage points in the median, but by 19 to 28 in copper, TiN and AuAl₂, and in an earlier test by 38 in VN."}, "notes": ["The spectrum is that of independent particles, without local fields or spin–orbit coupling. The free electrons' damping isn't calculated, but taken as 0.1 eV. The transitions between bands are smeared by 0.1 eV, and their lifetimes, which would smooth peaks and dips, are left out.", "A reflectance is a flat surface's at normal incidence, and the colour is that of its mirror reflection in daylight. They and ε are means over polarisations. The film is free-standing and has that mean ε, and the sunlight is AM1.5G. The sphere is far smaller than the wavelength, and a value for a range is a mean over photon energy. The dip is the lowest clear local minimum from 390 to 750 nm, and its place is only rough.", "The lowest plasmon is taken as the first energy at which ε₁ rises through zero with an ε₂ under 2, or under 5 if that zero is sharp. The strongest peak of energy loss can lie far higher. Over 8 eV ε₁ often grazes zero, so the plasmon can be many eV wide, and another zero could have counted. Its energy hasn't been tested against measurement."], "structure": {"cell": {"a": 7.753, "c": 3.849}, "sites": [["Zr", "3f", 0.3982, 0, 0], ["Zr", "3g", 0.7523, 0, 0.5], ["Ga", "1a", 0, 0, 0], ["Sn", "2d", "1/3", "2/3", 0.5]], "relaxed_in": "r²SCAN", "starting_structure": "a calculated one from the Open Quantum Materials Database"}, "values": {"unscreened_plasma_energy_of_free_electrons_eV": 2.79, "least_unscreened_plasma_energy_over_polarisations_eV": 1.88, "polarisation_of_plasmon_and_onset": "along c", "lowest_plasmon_eV": 16.25, "interband_onset_eV": null, "reflectance_percent": {"450 nm": 44, "550 nm": 40, "633 nm": 57, "650 nm": 59}, "permittivity_at_633_nm": {"ε1": -4.6, "ε2": 18}, "dip_in_reflectance": {"wavelength_nm": 530, "reflectance_percent": 38}, "interband_ε2": {"0.5 eV": 41, "0.75 eV": 24, "1 eV": 19, "1.25 eV": 29, "1.5 eV": 35, "2 eV": 16, "3 eV": 17, "5 eV": 7.1}, "plasmonic_quality_−ε1/ε2_at_633_nm": 0.26, "colour_CIELAB": {"L*": 72, "a*": 13, "b*": 0, "C*": 13}, "sunlight_absorbed_by_an_opaque_piece_percent": 47, "daylight_through_a_10_nm_film_percent": 35, "width_of_hyperbolic_range_eV": 0.0, "absorption_of_a_small_sphere_in_water_um2_per_um3": {"400 to 700 nm": 15, "700 to 1350 nm": 3.9}, "mean_interband_ε2_from_800_to_2500_nm": 27}, "ground_state": {"method": "r²SCAN", "program": "dft", "energy_above_hull_meV_per_atom": 0, "magnetic_order": "none"}, "notes_on_the_results": {"notes": ["The free electrons' plasma energy is 2.79 eV (1.9 across c and 4.0 along c). The plasmon is given for light polarised along c, where the crystal conducts best. That polarisation's ε₁ first rises through zero at 0.76 eV, but with an ε₂ of 15 that is too damped to count as a plasmon. The lowest zero that is sharp, or has little loss, is the plasmon at 16.25 eV.", "Up to 8 eV, the mean ε₂ of the transitions between bands has local peaks of 35 at 1.5 eV, 17 at 3.0 eV, 9.0 at 6.1 eV and 9.6 at 7.1 eV. For light polarised along c, the ε₂ of the transitions between bands is already over 1 at 0.3 eV, the lowest energy that is looked at, so no onset is given. A clear window, in which it stays under 1 just above the plasmon, is looked for only where the plasmon lies under 5 eV.", "At 633 nm, depending on the polarisation, it reflects 57% across c and 59% along c, a contrast of 2 points.", "Between 0.5 and 5 eV, a small sphere of it in water absorbs with its most prominent peak at 2.18 eV, where its cross-section for each volume is 19 μm² per μm³ and ε is 0.47 + 9.6i for the polarisation that absorbs most. By 5 eV that cross-section has risen further, to 68. The sphere's plasmon needs ε₁ near −3.5 and a small ε₂.", "From 3.15 eV to 4.11 eV, ε₁ is negative for one polarisation and positive for another, and that is the widest of several such stretches. But to count as hyperbolic it has to be larger in size than ε₂ in both, and no such range is 0.05 eV wide. Within that stretch it comes nearest at 3.92 eV, where ε is −2.3 + 10i across c and 2.6 + 12i along c."]}, "run_times": {"this_property": ["r²SCAN single point with independent-particle optics (9 atoms, 396 k-points, 87 empty bands): 23 min on 4 vCPUs (AMD EPYC)."]}}